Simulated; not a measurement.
{"film": "organosilicate glass (SiCOH) with two methyl groups to three Si", "guest": "Mg", "method": "Plane-wave PAW DFT in our DFT code, at Γ, in fixed periodic cells with one added atom of the guest. Many starts were proposed by a learned potential, and r²SCAN found every structure here, with a cutoff of 330 eV, coarse grids and a held total spin. Energies are single points at those structures, with a free spin and the program's search for lower electronic states, in r²SCAN, r²SCAN+rVV10 and PBEsol at 570 eV, and in HSE06 and DD-PBE0 at 510 eV. (The cutoffs are smooth, and the program's warnings quote their upper ends, 10% higher.) Another method may prefer another site, spin or path than r²SCAN's. DD-PBE0 is PBE0 with 1/ε∞ of exact exchange, here 0.48. A full shell with a wide gap was tested for a magnetic state only in r²SCAN. There is no spin–orbit coupling, and no thermal or zero-point term. A cell's highest filled and lowest empty Kohn–Sham levels are given where they lie at the guest, shifted for its images, which can put them outside the gap.", "cells": "The film is modelled by 5 periodic cells, with no surface, which were chosen from 12 for a low energy and a wide gap. Each was built from chosen groups, with no dangling bond, by Wooten, Winer and Weaire's bond switching on our own rough springs, at a chosen 1.45 g/cm³, so its chemistry is assumed, and a deposited film has more defects. The learned potential PET-MAD-S 1.6 then relaxed each, with or without a brief anneal, and kept whichever of 50 or more local disturbances lowered it, and r²SCAN+rVV10 relaxed it to zero stress. This record uses 4 of them.", "check_against_measurements": "We found no measured energy of solution or charge level to check these against. Ten ions' bonds in silica, two silicate glasses and As₂Se₃ were a mean of 3.7% from those in X-ray absorption, and mostly too long, which missed our mark of 3%. The measured ions have compensating charges nearby, which these lack, and six are in a glass of another composition.", "known_errors": "Cells scatter by a median 0.14 eV, and in 10 trials another seed's first search moved the stablest energy by a mean of 0.15 eV (each about 6% of a typical one), and at worst by 0.65 eV. In cells four times as large, 9 energies at charge +1 moved by a mean of 0.02 eV (about 1%), 16 at +2 by 0.10 eV (2%), and 10 at higher charges by 0.25 eV (5%), and at worst by 0.53 eV. About a tenth of charged sites have a potential that is centred away from the guest, and can be further off. VASP's r²SCAN, at the same structures, differed from 21 energies of solution by a mean of 0.04 eV (1.5%). A search twice as hard found a site over 0.1 eV lower for 16 of 81 charges, and ended that much higher for 3. Real films have rarer and deeper sites, and other defects, than a few small cells do, and their density may differ.", "film_alone": {"atoms_in_a_cell": {"Si": 27, "C": 18, "O": 45, "H": 54}, "density_g_per_cm3": 1.6, "r²SCAN_permittivity_at_Γ_as_a_median_of_three_cells": {"static": 3.08, "optical": 2.09}, "gap_at_Γ_eV": {"r²SCAN": 6.3, "r²SCAN+rVV10": 6.16, "PBEsol": 5.66, "HSE06": 7.13, "DD-PBE0": 9.95}}, "definitions": "An energy of solution is that of moving one atom from its own crystal (hcp Mg, relaxed in each semilocal method on a dense mesh), or from the vacuum, to the lowest site found in a cell. Any electrons go to or from the middle of that method's gap. A real contact sets another Fermi level, and each eV higher adds the charge × 1 eV, so a negative energy needn't mean that the metal dissolves. A charge is the whole cell's, and needn't be the guest's oxidation state. Its images are corrected by Kumagai and Oba's scheme. Charges from 0 to +2 were tried. A learned potential relaxed over 100 starts in a cell, in its voids and its bonds, and at each charge r²SCAN relaxed the lowest few and some others. The guest replaces no atom, so a slow reaction with the film could end lower. A charge has values only if r²SCAN leaves no loose electron, hole or spin in the film in at least half of the cells, though the film's own bonds may take up or give a pair of electrons. A level under 0 or over the gap lies in a band. Two of the film's atoms count as bonded up to 0.33 Å over their covalent radii's sum, unless both are Si, Ge, B or P and they share two or more N, O or C neighbours. A bond is listed as broken or made only if their distance also changes by over 0.5 Å, and a metal's contacts with metals, Si or Ge aren't listed.", "stablest_charge_at_mid-gap": {"r²SCAN": "+2", "r²SCAN+rVV10": "+2", "PBEsol": "+2", "HSE06": "+2", "DD-PBE0": "+2"}, "its_mean_energy_of_solution_eV": {"from_its_crystal": {"r²SCAN": 0.46, "r²SCAN+rVV10": 0.23, "PBEsol": 0.46}, "from_the_free_atom": {"r²SCAN": -1.25, "r²SCAN+rVV10": -1.58, "PBEsol": -1.26, "HSE06": -1.44, "DD-PBE0": -2.21}}, "mean_charge_levels_over_the_valence_edge_eV": {"r²SCAN": {"+2/0": 3.39}, "r²SCAN+rVV10": {"+2/0": 3.39}, "PBEsol": {"+2/0": 3.13}, "HSE06": {"+2/0": 4.11}, "DD-PBE0": {"+2/0": 5.9}}, "methods_agree_on": {"the_stablest_charge": true, "the_sign_from_its_crystal": true, "the_sign_from_the_free_atom": true}, "by_charge": {"0": {"mean_from_its_crystal_eV": {"r²SCAN": 0.93, "r²SCAN+rVV10": 0.85, "PBEsol": 1.06}, "mean_from_the_free_atom_eV": {"r²SCAN": -0.78, "r²SCAN+rVV10": -0.97, "PBEsol": -0.65, "HSE06": -0.36, "DD-PBE0": -0.36}, "r²SCAN_lowest_sites": {"cell 1": {"from_its_crystal_eV": 1.02, "film's_bonds_changed": {"broken": {"C–H": 1}}, "neighbours_Å": "H 1.74, O 2.13, C 2.18, O 2.21", "guest's_Bader_charge_e": 1.66, "cell's_moment_μB": 0, "highest_filled_level": {"over_the_film's_valence_edge_eV": 2.42, "share_on_the_guest": 0.08}, "atoms_within_3.6_Å_of_the_guest_xyz": "H -0.07 -1.57 0.74; O 0.20 1.51 1.49; C -1.63 1.37 -0.47; O 1.80 -0.20 -1.26; Si -1.33 2.16 1.11; H -1.46 2.02 -1.33; H -2.62 0.93 -0.56; O 1.38 2.28 -1.78; Si 2.81 -1.42 -0.67; Si 1.82 0.89 -2.51; O 3.02 -1.10 0.90; H 1.07 -3.14 -0.57; Si 1.21 1.55 2.78; H -0.40 0.32 -3.38; H -0.20 -2.32 -2.58; H -3.01 -1.84 -0.06"}, "cell 2": {"from_its_crystal_eV": 0.76, "film's_bonds_changed": {"broken": {"Si–O": 1, "C–H": 1}, "made": {"Si–H": 1}}, "neighbours_Å": "O 1.84, C 2.12, O 2.12", "guest's_Bader_charge_e": 1.71, "cell's_moment_μB": 0, "highest_filled_level": {"over_the_film's_valence_edge_eV": 1.69, "share_on_the_guest": 0.13}, "atoms_within_3.6_Å_of_the_guest_xyz": "O 1.18 1.23 0.69; C -1.95 -0.80 0.24; O 1.40 -1.58 -0.25; H -0.75 0.78 -2.37; H -0.68 2.22 -1.31; H -2.65 -0.04 0.60; O -0.03 -2.02 1.89; H -2.39 -1.24 -0.66; C -0.33 1.78 -2.24; H 0.76 1.73 -2.21; H -0.61 -2.19 -1.89; H 1.93 -0.22 -2.22; Si -1.66 -2.03 1.53; Si 1.33 -2.54 1.15; Si 2.50 -1.38 -1.49; Si 2.49 1.58 1.48"}, "cell 3": {"from_its_crystal_eV": 1.09, "film's_bonds_changed": {"broken": {"C–H": 1}}, "neighbours_Å": "H 1.73, C 2.14, O 2.17, O 2.42", "guest's_Bader_charge_e": 1.65, "cell's_moment_μB": 0, "highest_filled_level": {"over_the_film's_valence_edge_eV": 2.12, "share_on_the_guest": 0.09}, "atoms_within_3.6_Å_of_the_guest_xyz": "H 0.89 1.48 -0.13; C 0.02 -1.97 -0.83; O -1.84 0.04 1.14; O 0.25 -0.46 2.36; H 0.57 -1.87 -1.78; H 0.65 -2.57 -0.17; Si -1.36 -0.70 2.52; O -2.72 0.47 -1.22; Si -3.21 0.49 0.32; H -0.83 3.29 -0.31; Si -1.50 -2.89 -1.16; H 3.22 0.10 1.46"}, "cell 4": {"from_its_crystal_eV": 0.85, "film's_bonds_changed": {"broken": {"Si–O": 1}}, "neighbours_Å": "O 1.84, O 2.02, O 2.13, O 2.16, O 2.23", "guest's_Bader_charge_e": 1.77, "cell's_moment_μB": 0, "highest_filled_level": {"over_the_film's_valence_edge_eV": 2.58, "share_on_the_guest": 0.01}, "atoms_within_3.6_Å_of_the_guest_xyz": "O 0.18 1.83 -0.01; O 0.94 -1.28 1.25; O -1.25 -0.23 1.72; O -1.63 -0.52 -1.32; O 0.68 -1.02 -1.87; Si 0.15 -0.64 2.80; Si -0.82 -1.52 -2.35; O 2.51 0.71 -1.45; O 0.96 0.81 2.81; H 3.03 -0.29 0.96; Si -0.23 3.16 0.74; Si 2.18 -0.56 -2.36; Si -2.51 -1.26 1.69; Si -3.17 -0.01 -0.91; Si 1.57 -2.78 1.38; O -3.10 1.56 -0.62"}}}, "+1": {"mean_from_its_crystal_eV": {"r²SCAN": 0.97, "r²SCAN+rVV10": 0.78, "PBEsol": 1.02}, "mean_from_the_free_atom_eV": {"r²SCAN": -0.74, "r²SCAN+rVV10": -1.04, "PBEsol": -0.7, "HSE06": -0.62, "DD-PBE0": -1.02}, "r²SCAN_lowest_sites": {"cell 1": {"from_its_crystal_eV": 0.95, "charge_correction_in_that_eV": 0.5, "film's_bonds_changed": "none", "neighbours_Å": "O 2.10, O 2.12, O 2.19, O 2.44", "guest's_Bader_charge_e": 1.12, "cell's_moment_μB": 1.0, "guest's_Hirshfeld_moment_μB": 0.56, "highest_filled_level": {"over_the_film's_valence_edge_eV": 3.21, "share_on_the_guest": 0.51}, "atoms_within_3.6_Å_of_the_guest_xyz": "O -0.92 1.31 1.36; O 1.55 -0.75 -1.24; O 1.25 0.31 1.78; O 0.76 1.57 -1.71; Si 0.07 1.06 2.66; Si 1.43 0.28 -2.53; H -3.05 0.29 -0.61; H -2.26 1.73 -1.29; O 2.36 -1.88 0.96; Si 2.34 -2.12 -0.65; Si -2.48 1.87 1.15; Si 2.63 -0.61 1.94; C -2.99 1.38 -0.55; H -0.75 -0.41 -3.43"}, "cell 2": {"from_its_crystal_eV": 0.98, "charge_correction_in_that_eV": 0.49, "film's_bonds_changed": "none", "neighbours_Å": "O 2.12, O 2.12, O 2.21", "guest's_Bader_charge_e": 1.11, "cell's_moment_μB": 1.0, "guest's_Hirshfeld_moment_μB": 0.57, "highest_filled_level": {"over_the_film's_valence_edge_eV": 2.96, "share_on_the_guest": 0.55}, "atoms_within_3.6_Å_of_the_guest_xyz": "O -1.80 -1.00 0.51; O 1.58 -1.29 -0.59; O -0.13 -0.29 2.19; Si -1.77 -0.61 2.13; H 2.42 1.30 0.97; Si 1.21 -2.20 -1.93; Si 3.07 -0.92 0.11; H 2.85 1.37 -0.74; O -0.20 -2.85 -1.55; C 3.12 0.92 0.22; O -1.46 -0.64 -3.07; O 1.07 -1.18 -3.17; Si -3.01 -1.91 -0.20; H -2.43 1.76 1.98"}, "cell 3": {"from_its_crystal_eV": 1.03, "charge_correction_in_that_eV": 0.5, "film's_bonds_changed": "none", "neighbours_Å": "O 2.18, O 2.18, O 2.20", "guest's_Bader_charge_e": 1.08, "cell's_moment_μB": 1.0, "guest's_Hirshfeld_moment_μB": 0.64, "highest_filled_level": {"over_the_film's_valence_edge_eV": 2.74, "share_on_the_guest": 0.59}, "lowest_empty_level": {"over_the_film's_valence_edge_eV": 4.49, "share_on_the_guest": 0.4}, "atoms_within_3.6_Å_of_the_guest_xyz": "O -1.92 -0.83 0.61; O -0.80 -1.36 -1.50; O -0.31 1.72 -1.34; H 0.13 2.30 1.80; Si -2.13 -1.89 -0.66; O 1.85 0.79 -2.32; H 0.75 -2.66 1.43; Si 0.42 1.38 -2.79; Si -0.05 3.18 -0.52; C -0.52 2.97 1.24; H -1.55 2.62 1.34; Si -0.39 -1.39 -3.11; Si -2.54 -0.80 2.16; O -0.38 0.18 -3.53; O -1.32 -1.21 3.12"}, "cell 4": {"from_its_crystal_eV": 0.91, "charge_correction_in_that_eV": 0.49, "film's_bonds_changed": "none", "neighbours_Å": "O 2.11, O 2.20, O 2.27, O 2.29", "guest's_Bader_charge_e": 1.13, "cell's_moment_μB": 1.0, "guest's_Hirshfeld_moment_μB": 0.54, "highest_filled_level": {"over_the_film's_valence_edge_eV": 3.27, "share_on_the_guest": 0.53}, "atoms_within_3.6_Å_of_the_guest_xyz": "O 0.13 0.34 2.08; O -1.61 -1.49 0.11; O 0.65 -2.08 -0.63; O 2.28 -0.30 -0.05; Si -0.88 -2.65 -0.84; Si 2.20 -1.67 -0.96; O 2.15 2.25 -0.51; Si -0.16 1.97 2.47; O -2.99 0.54 1.00; O 0.41 2.92 1.33; Si -3.11 -1.04 0.68; Si 0.22 -0.88 3.24; Si 3.20 1.09 -0.09; H -0.72 2.93 -1.54; O 0.96 -2.16 2.59"}}}, "+2": {"mean_from_its_crystal_eV": {"r²SCAN": 0.46, "r²SCAN+rVV10": 0.23, "PBEsol": 0.46}, "mean_from_the_free_atom_eV": {"r²SCAN": -1.25, "r²SCAN+rVV10": -1.58, "PBEsol": -1.26, "HSE06": -1.44, "DD-PBE0": -2.21}, "r²SCAN_lowest_sites": {"cell 1": {"from_its_crystal_eV": 0.53, "charge_correction_in_that_eV": 2.05, "film's_bonds_changed": "none", "neighbours_Å": "O 2.01, O 2.03, O 2.05, O 2.08, H 2.31", "guest's_Bader_charge_e": 1.78, "cell's_moment_μB": 0, "atoms_within_3.6_Å_of_the_guest_xyz": "O -0.45 0.49 -1.90; O 0.57 -0.70 1.82; O -1.71 -0.09 1.12; O 0.33 -1.69 -1.15; H 0.24 2.25 0.45; H 1.84 1.88 -0.35; C 1.34 2.34 0.50; Si -0.91 -0.42 2.56; Si 0.03 -0.96 -2.63; H 1.71 1.92 1.44; Si 1.75 -1.91 1.82; O 2.94 -1.24 0.96; Si -0.84 1.96 -2.57; O 1.06 -3.09 0.93; Si 0.89 -3.24 -0.68; Si -3.36 0.27 0.88; O -0.86 0.97 3.33; O -1.89 2.64 -1.56"}, "cell 2": {"from_its_crystal_eV": 0.12, "charge_correction_in_that_eV": 2.02, "film's_bonds_changed": "none", "neighbours_Å": "O 2.09, O 2.10, O 2.11, O 2.12, O 2.14, O 2.31", "guest's_Bader_charge_e": 1.78, "cell's_moment_μB": 0, "atoms_within_3.6_Å_of_the_guest_xyz": "O -0.37 1.51 1.40; O -0.24 -0.91 -1.87; O 1.46 0.71 -1.34; O -1.98 0.71 -0.31; O 1.54 -0.94 1.15; O -0.85 -1.38 1.65; Si -2.04 1.49 1.17; Si 1.02 -0.20 -2.66; Si 0.61 -2.17 1.83; Si 2.60 0.12 1.89; O 3.08 1.07 0.68; Si -1.36 -2.13 -2.20; Si 2.94 1.40 -0.91; Si -3.27 -0.07 -1.05; Si 0.42 1.96 2.83; O -2.72 -1.50 -1.57; O -2.68 0.43 2.20; O 1.70 0.97 2.93; O 0.68 -3.40 0.81; Si -2.14 -1.05 2.67"}, "cell 3": {"from_its_crystal_eV": 0.76, "charge_correction_in_that_eV": 2.01, "film's_bonds_changed": "none", "neighbours_Å": "O 2.05, O 2.09, O 2.09, O 2.14, O 2.18", "guest's_Bader_charge_e": 1.79, "cell's_moment_μB": 0, "atoms_within_3.6_Å_of_the_guest_xyz": "O -2.01 -0.39 -0.13; O 1.37 1.56 0.19; O -0.15 0.80 1.92; O 0.98 -0.90 -1.68; O -0.75 0.84 -1.87; Si 0.63 0.41 -2.70; Si -2.33 0.49 -1.53; Si 1.21 1.79 1.84; Si 1.70 2.62 -1.08; O 1.68 1.60 -2.36; Si -2.96 -1.02 1.12; O -0.17 -2.30 2.50; Si -1.29 0.58 3.16; O -2.52 -0.15 2.42; Si 2.14 -2.11 -1.94"}, "cell 4": {"from_its_crystal_eV": 0.43, "charge_correction_in_that_eV": 1.97, "film's_bonds_changed": "none", "neighbours_Å": "O 2.00, O 2.08, O 2.12, O 2.14, O 2.16", "guest's_Bader_charge_e": 1.78, "cell's_moment_μB": 0, "atoms_within_3.6_Å_of_the_guest_xyz": "O -0.46 0.75 1.80; O -1.87 -0.73 -0.53; O 0.24 -1.81 -1.08; O 0.92 1.81 -0.66; O 2.08 -0.33 -0.46; O 0.35 -1.67 2.16; Si 1.82 -1.59 -1.51; Si -1.36 -2.02 -1.49; Si 2.51 1.27 -0.51; Si -0.38 -0.47 2.97; H 2.56 -1.06 1.84; Si -0.80 2.37 2.22; Si -3.40 -0.38 0.09; Si 0.34 3.39 -0.47; O -0.42 3.29 0.97; O -3.31 1.17 0.53"}}}}, "run_times": ["the guest's starting places, by geometry alone, 4 runs: 12 to 13 s each on 4 vCPUs (AMD EPYC).", "relaxations with a learned potential, and not DFT, 24 runs (145 atoms): 7 to 45 s each on one shared H100.", "relaxations at each charge, in r²SCAN at the searches' cutoff, in our DFT code, 4 runs (145 atoms): 1,292 to 2,012 s each on 8 vCPUs (AMD EPYC, Intel Xeon).", "single points in r²SCAN, then r²SCAN+rVV10, then PBEsol, with the search for lower states, in our DFT code, 16 runs (144 to 145 atoms): 49 to 232 s each on 8 vCPUs (AMD EPYC, Intel Xeon).", "single points in HSE06, then DD-PBE0, with the search for lower states, in our DFT code, 10 runs (144 to 145 atoms): 18 to 36 s each on one H200.", "relaxations of the film with the guest taken out, in r²SCAN at the searches' cutoff, in our DFT code, 4 runs (144 atoms): 297 to 568 s each on 4 vCPUs (AMD EPYC, Intel Xeon).", "relaxations at each charge, in r²SCAN at the searches' cutoff, in our DFT code, 2 runs (145 atoms): 200 to 205 s each on 4 vCPUs (Intel Xeon).", "single points in HSE06, then DD-PBE0, with the search for lower states, in our DFT code, 6 runs (145 atoms): 130 to 1,732 s each on 16 vCPUs (AMD EPYC, Intel Xeon).", "single points in r²SCAN, with the search for lower states, in our DFT code, 2 runs (144 atoms): 79 to 276 s each on 8 vCPUs (AMD EPYC).", "the free atom in r²SCAN, in our DFT code (1 atoms): 39 s on 8 vCPUs (AMD EPYC).", "the free atom in r²SCAN+rVV10, in our DFT code (1 atoms): 51 s on 8 vCPUs (AMD EPYC).", "the free atom in PBEsol, in our DFT code (1 atoms): 7 s on 8 vCPUs (AMD EPYC).", "the free atom in HSE06, in our DFT code (1 atoms): 27 s on 8 vCPUs (AMD EPYC).", "the free atom in DD-PBE0, in our DFT code (1 atoms): 27 s on 8 vCPUs (AMD EPYC).", "the guest's own crystal, relaxed in r²SCAN, in our DFT code (2 atoms): 18 s on 8 vCPUs (AMD EPYC).", "the guest's own crystal, relaxed in r²SCAN+rVV10, in our DFT code (2 atoms): 13 s on 8 vCPUs (AMD EPYC).", "the guest's own crystal, relaxed in PBEsol, in our DFT code (2 atoms): 9 s on 8 vCPUs (AMD EPYC)."]}